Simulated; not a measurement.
{"formula": "CrIr4", "space_group": "I4/m", "property": "magnetic moments under pressure", "method": {"name": "r²SCAN, from cells of slightly less and more volume with the shape and atoms relaxed, at 0 K", "program": "dft", "known_error": "In our tests of r²SCAN on three strongly magnetic metals, the net moment's fall with pressure was within 12% of the measured one in two of them, but three times too small in YFe₂, and in 29 crystals whose d ln m/d ln V was 1 or more, another meta-GGA found no magnetic order in half, and typically differed by a factor of two in the rest."}, "notes": ["The values leave out spin–orbit coupling.", "The remaining notes are on the crystal's structure and ground state.", "r²SCAN puts the magnetic metals Cr, Fe and Co too low in energy beside many of their compounds, so one that has been made can seem unstable, most of all where that element is among its competing phases.", "r²SCAN can give a metal moments that are too large, or that the real one lacks, and can choose the wrong order."], "structure": {"cell": {"a": 6.032, "c": 3.83}, "sites": [["Cr", "2a", 0, 0, 0], ["Ir", "8h", 0.1987, 0.3971, 0]], "relaxed_in": "r²SCAN", "starting_structure": "a calculated one from the Alexandria database"}, "values": {"log_moment_slope_with_log_volume": 1.95, "hydrostatic_bulk_modulus_GPa": 313}, "ground_state": {"method": "r²SCAN", "program": "dft", "energy_above_hull_meV_per_atom": 58, "magnetic_order": "antiferromagnetic"}, "notes_on_the_results": {"notes": ["With 2% less and more volume (steps of 0.02 in ln V), and the shape and atoms relaxed, in the same magnetic order, the pressure changes by +6.59 and −5.94 GPa, which is a bulk modulus of 313 GPa. Each 1% of volume changes a by 0.33% and c by 0.34%.", "The integral of the spin density's size, which is 0.66 μB per atom, changes by −3.97% when squeezed and by +3.82% when stretched, so d ln m/d ln V is 1.95."]}, "run_times": {"this_property": ["r²SCAN relaxation in a fixed cell, 5 runs (10 atoms, 576 k-points, spin-polarised): from 10 s (2 steps) to 32 s (4 steps) on 16 vCPUs, summing to 1.8 min."]}}